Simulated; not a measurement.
{"formula": "FeRh3Ga2", "space_group": "P-3m1", "property": "magnetic moments under pressure", "method": {"name": "r²SCAN, from cells of slightly less and more volume with the shape and atoms relaxed, at 0 K", "program": "dft", "known_error": "In our tests of r²SCAN on three strongly magnetic metals, the net moment's fall with pressure was within 12% of the measured one in two of them, but three times too small in YFe₂, and in 29 crystals whose d ln m/d ln V was 1 or more, another meta-GGA found no magnetic order in half, and typically differed by a factor of two in the rest."}, "notes": ["The remaining notes are on the crystal's structure and ground state.", "r²SCAN puts the magnetic metals Cr, Fe and Co too low in energy beside many of their compounds, so one that has been made can seem unstable, most of all where that element is among its competing phases.", "r²SCAN can give a metal moments that are too large, or that the real one lacks, and can choose the wrong order."], "structure": {"cell": {"a": 4.235, "c": 5.191}, "sites": [["Fe", "1a", 0, 0, 0], ["Rh", "1b", 0, 0, 0.5], ["Rh", "2d", "1/3", "2/3", 0.1692], ["Ga", "2d", "1/3", "2/3", 0.6759]], "relaxed_in": "r²SCAN", "starting_structure": "a guess, made by putting other elements into another crystal's structure, and relaxing or resizing it with learned potentials"}, "values": {"log_moment_slope_with_log_volume": 0.35, "hydrostatic_bulk_modulus_GPa": 215}, "ground_state": {"method": "r²SCAN", "program": "dft", "energy_above_hull_meV_per_atom": 1, "magnetic_order": "ferromagnetic"}, "notes_on_the_results": {"notes": ["With 2% less and more volume (steps of 0.02 in ln V), and the shape and atoms relaxed, in the same magnetic order, the pressure changes by +4.52 and −4.09 GPa, which is a bulk modulus of 215 GPa. Each 1% of volume changes a by 0.32% and c by 0.35%.", "The integral of the spin density's size, which is 0.80 μB per atom, changes by −0.70% when squeezed and by +0.69% when stretched, so d ln m/d ln V is 0.35. The net moment changes by −0.018 and +0.016 μB per formula unit."]}, "run_times": {"this_property": ["r²SCAN relaxation in a fixed cell, 5 runs (6 atoms, 1,152 k-points, spin-polarised): from 13 s (1 step) to 18 s (3 steps) on 16 vCPUs (AMD EPYC), summing to 79 s."]}}